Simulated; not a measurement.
{"fragment": "H2", "formula": "H2", "covered_by": "CH3*, 12 in the cell, or 8.2 a nm²", "face": "θ-CuAl₂(001)", "about": "Part of a network of reactions for the thermal atomic layer deposition of CuAl2 on itself. The slab was cut from the crystal at rev-vdW-DF2's lattice (a = 6.044, c = 4.870 Å), and is 7.1 Å thick, with its lowest 55% of atoms held and Al outermost. In rev-vdW-DF2 it had the lowest surface energy of 29 endings of 9 low-index faces that aren't polar, each in its smallest cell, at chemical potentials midway between those of the film's equilibria with its two neighbouring solids. In rev-vdW-DF2's tests of this slab with Cl, CO and an adatom, a finer k-mesh than the energies' moved an energy of adsorption by up to 0.07 eV (5.8%), a wider cell (where the site was the same) by 0.02 eV (1.8%), and more held layers by 0.10 eV (8.0%), where the percentages are of those energies' mean size. The film is taken to be this form of the crystal, though it may grow in another, or be amorphous.", "method": "Plane-wave PAW DFT in our DFT code. rev-vdW-DF2 made the structures and vibrations, from starts that learned potentials proposed, and r²SCAN+rVV10, optB88-vdW and RPBE are single points on those structures. optB88-vdW is close kin to rev-vdW-DF2, so their agreement shows little. RPBE has no dispersion, so it binds large fragments too weakly, to the slab and to each other. A star marks what is adsorbed. Energies are electronic, with no zero-point energy unless they say so. PET-MAD ran with D3 dispersion. The slab is Al64Cu24, with its lowest 48 atoms held, in a cell of 1.46 nm² by 25 Å, with a dipole correction. Its k-mesh is 3×3 for structures and 3×3 for energies, which are extrapolated from a Gaussian smearing of 0.2 eV. Each energy had a search for lower electronic states. rev-vdW-DF2's also tested for a magnet, and the other methods have spin only where it found one. In a bond or a structure the slab's atoms are marked (s) and the layer's (l), and z is from the slab's highest atom under the layer alone. Atoms count as bonded within 1.22 times the sum of their covalent radii plus 0.1 Å, and hollows of different stacking aren't told apart. Wavenumbers are with the slab held still, so by the reduced mass the stretch of a bond to one of its atoms is too low, by up to about half where that atom is much the lighter. The layer is held still too, so the stretch of a heavy atom's bond to one of its light atoms can be several times too low. The layer's copies are spectators, and whatever the equation names is added to them. Every structure has that same count, which stay whole on the slab but are arranged anew, and its energy is taken against the layer alone, as its own search arranged it, which needn't be the lowest way. What is added can squeeze the spectators into the rest of a small cell, which can cost more than on a wide face at this coverage. Only a metal atom that is added, bare or in a complex, may bond to spectators, and not if one of its ligands is their like. Any other bond to one counts as another species, and so as another step. Whether such a layer would form, or last at a process's temperature, isn't tested here.", "the_layer_alone_in_rev-vdW-DF2": {"copies_by_their_bonds": {"C to 1 Al": 12}}, "known_errors": ["Against 9 binding energies of H, O and small molecules on Ru, Rh and Ir, derived from measurements, the mean absolute error was 0.33 eV (29% of the mean size) in rev-vdW-DF2, 0.49 (43%) in r²SCAN+rVV10, 0.33 (29%) in optB88-vdW and 0.29 (25%) in RPBE. In rev-vdW-DF2, all of them were too strong. RPBE's error is mostly that of NH₃ and two alkanes, which it binds too weakly or not at all. In rev-vdW-DF2, 7 differences between them of over 0.2 eV (0.61 on average) were 25% off, and 100% had the right sign. So rev-vdW-DF2 missed our pass mark (0.2 eV and 25%, with differences under 50% off and 85% right in sign). Trends between faces are barely tested. No measured case had a halogen, a precursor or a large ligand, or was on Mo or a compound.", "That check is of clean faces. Among spectators only two values were checked, water's binding among O on Ru and CO's barrier to burning among O on Rh (with 0.44 of a layer, against the measured 0.5), and the mean absolute error was 0.18 eV (20% of the mean size) in rev-vdW-DF2, 0.33 (37%) in r²SCAN+rVV10, 0.18 (21%) in optB88-vdW and 0.27 (30%) in RPBE. These are too few for a pass.", "A lower arrangement may exist. A fragment that is no step's reactant has seldom had such a start.", "Of 161 random states and tops on covered faces, a search twice as long from another seed found one lower by over 0.1 eV for 29 (18%), by 1.12 eV at most, and only a higher one for 25. It found one for 1 of the 2 that had none.", "In 14 random cases with no spin in the narrower cells, VASP's r²SCAN+rVV10 gave the saddles' heights over their two ends within 0.008 eV of this program's on average (1.0% of their mean size), and 0.04 eV at worst."], "search": "The learned potential PET-MAD relaxed 56 starts, and then 32 changes to the lowest. The starts brought the free molecule down onto the layer or into a hole in it, or took its poses from the clean face, so a lower form may lie behind a barrier. Another learned potential relaxed the lowest again. DFT relaxed 5 of the proposed structures.", "reaction": "H2(g) → H2*", "its_energy_eV": {"covered": {"rev-vdW-DF2": -0.06, "r²SCAN+rVV10": -0.05, "optB88-vdW": -0.08, "RPBE": 0.02, "range": "0.10 eV, of values near zero (0.03 eV without RPBE)", "signs": "too near zero to tell"}, "clean": {"rev-vdW-DF2": -0.05, "r²SCAN+rVV10": -0.05, "optB88-vdW": -0.06, "RPBE": 0.01}}, "rise_from_the_clean_face_eV": {"rev-vdW-DF2": -0.01, "r²SCAN+rVV10": 0.0, "optB88-vdW": -0.01, "RPBE": 0.01, "range": "0.02 eV, of values near zero (0.01 eV without RPBE)", "signs": "too near zero to tell"}, "in_rev-vdW-DF2": {"bonded": "it lies clear of the slab", "bonded_on_the_clean_face": "no bond to the slab", "bonds_to_the_slab_Å": "none, and the nearest contact is 5.09 Å", "own_bonds_Å": {"H1–H2": 0.75}, "bader_charge_e": -0.0, "bader_charges_e": {"H1": -0.0, "H2": -0.0}, "work_function_eV": {"the_layer_alone": 4.59, "with_it": 4.59}, "wavenumbers_cm-1": "65 75 117 148 190 4284", "to_the_nearest_spectators_Å": ["H1–H(l) 2.75", "H2–H(l) 2.80", "H2–H(l) 2.87"], "structure_Å": "H1 0.00 0.00 4.44; H2 0.21 -0.72 4.35; H(l) -0.63 1.27 2.09; H(l) -0.08 -1.78 1.77; H(l) 2.03 -0.78 2.13"}, "run_times": ["a search for a fragment's layers with the learned potential PET-MAD (168 atoms): 4,429 s on 16 vCPUs (AMD EPYC).", "anneals by molecular dynamics, and relaxations with a learned potential, and not DFT (136 atoms): 114 s on one shared H100.", "relaxations with a learned potential, and not DFT, 2 runs (136 to 138 atoms): 2 s each on one shared H100.", "rev-vdW-DF2 relaxation of a slab in our DFT code, 9 runs (136 to 138 atoms): 111 to 1,025 s each on 16 vCPUs (AMD EPYC, Intel Xeon).", "rev-vdW-DF2 single point on a slab in our DFT code, with a search for lower electronic states, 4 runs (136 to 138 atoms): 80 to 678 s each on 16 vCPUs (AMD EPYC, Intel Xeon).", "a search for a fragment's poses with the learned potential PET-MAD (90 atoms): 139 s on 16 vCPUs (AMD EPYC).", "a search for a fragment's poses among spectators with the learned potential PET-MAD (138 atoms): 595 s on 16 vCPUs (Intel Xeon).", "r²SCAN+rVV10 single point on a slab in our DFT code, with a search for lower electronic states, 2 runs (136 to 138 atoms): 230 to 330 s each on 16 vCPUs (AMD EPYC, Intel Xeon).", "optB88-vdW single point on a slab in our DFT code, with a search for lower electronic states, 2 runs (136 to 138 atoms): 65 to 111 s each on 16 vCPUs (Intel Xeon).", "RPBE single point on a slab in our DFT code, with a search for lower electronic states, 2 runs (136 to 138 atoms): 40 to 56 s each on 16 vCPUs (AMD EPYC, Intel Xeon).", "rev-vdW-DF2 force constants of an adsorbate by finite differences in our DFT code (138 atoms): 298 s on 16 vCPUs (AMD EPYC)."]}